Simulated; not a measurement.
{"formula": "MgSe2", "space_group": "Pa-3", "property": "Seebeck coefficient against doping and temperature", "of": {"carriers": "holes"}, "method": {"name": "Boltzmann equation at a constant relaxation time, on HSE06's bands with spin–orbit coupling, as our own script fitted them to its levels and r²SCAN's", "program": "The DFT code and BoltzTraP2 26.3.1"}, "notes": ["BoltzTraP2 interpolated the bands from 208 k-points that symmetry leaves distinct, and misses further points near the edges by about 2 meV.", "Each mass is that of one parabolic band with as many holes and the same conductivity or Seebeck coefficient.", "While one sign of carrier conducts, the coefficient depends on how the relaxation time changes with energy, and not on its length. The second set of values has scattering in proportion to the density of states, which in doped crystals missed measurements by more, nearly always falling short, and sometimes had the wrong sign.", "The highest power factor is sought among the dopings of 10¹⁷ to 10²¹ per cm³ that give the coefficient the carriers' own sign, and leave the Fermi level within 0.5 eV of the gap.", "Doping only moves the Fermi level in the static crystal's bands, which is crude at 10²¹ per cm³. Phonon drag and polarons are left out, and whether the crystal can be so doped or so heated isn't calculated.", "The remaining notes are on the crystal's structure and ground state.", "The gap in r²SCAN is typically 20 to 30% too narrow, by our tests."], "caution": "Some of these results are doubtful; see the notes after them.", "structure": {"cell": {"a": 6.473}, "sites": [["Mg", "4a", 0, 0, 0], ["Se", "8c", 0.394, 0.394, 0.394]], "relaxed_in": "r²SCAN", "starting_structure": "a calculated one from the Materials Project"}, "values": {"net_doping_per_cm3": [1e+18, 1e+19, 1e+20, 1e+21], "seebeck_coefficient_microvolt_per_K": {"300 K": [631, 433, 237, 70], "600 K": [702, 504, 307, 119], "900 K": [741, 543, 345, 151]}, "seebeck_coefficient_with_scattering_by_density_of_states_microvolt_per_K": {"300 K": [604, 406, 214, 54], "600 K": [676, 478, 281, 94], "900 K": [713, 514, 316, 122]}, "conductivity_over_relaxation_time_1e18_per_ohm_m_s": {"300 K": [0.035, 0.35, 3.5, 32], "600 K": [0.033, 0.33, 3.3, 30], "900 K": [0.03, 0.3, 3.0, 28]}, "fermi_level_below_the_valence_band_top_eV": {"300 K": [-0.13, -0.07, -0.01, 0.12], "600 K": [-0.31, -0.19, -0.07, 0.1], "900 K": [-0.51, -0.33, -0.14, 0.08]}, "conductivity_mass_in_electron_masses": {"300 K": [0.8, 0.8, 0.81, 0.87], "600 K": [0.86, 0.86, 0.86, 0.93], "900 K": [0.93, 0.93, 0.94, 1.0]}, "seebeck_mass_in_electron_masses": {"300 K": [2.9, 2.9, 2.8, 2.4], "600 K": [2.5, 2.5, 2.5, 2.2], "900 K": [2.3, 2.3, 2.2, 2.1]}, "highest_power_factor_over_relaxation_time_1e10_W_per_m_K2_s": {"300 K": 23, "600 K": 47, "900 K": 65}, "doping_at_that_power_factor_per_cm3": {"300 K": 3e+20, "600 K": 5e+20, "900 K": 7e+20}, "seebeck_coefficient_at_that_power_factor_microvolt_per_K": {"300 K": 157, "600 K": 166, "900 K": 176}, "gap_of_these_bands_eV": 2.61}, "ground_state": {"method": "r²SCAN", "program": "dft", "energy_above_hull_meV_per_atom": 0, "magnetic_order": "none"}, "notes_on_the_results": {"notes": ["The bands are r²SCAN's, corrected by a fit to HSE06's own levels at 34 k-points. Near the edges the fit misses a point that is left out of it by about 4 meV, on average.", "The bands have a gap of 2.61 eV, against a gap of 2.07 eV in r²SCAN with spin–orbit coupling.", "Within 0.3 eV of their top, the valence bands have maxima at Γ (one valley, shared by 2 bands)."], "on_the_method": {"known_error": "In our only tests with gaps over 1 eV in r²SCAN, on three oxides and TiCoSb, whose gaps reach 2.2 eV, it fell short of all 14 measured coefficients, typically by a third."}}, "run_times": {"this_property": ["r²SCAN+SOC single point with band energies, 5 runs (12 atoms, 32 k-points): from 14 s (bands at 15 k-points) to 33 s (bands at 82 k-points) on 16 vCPUs (AMD EPYC), summing to 1.8 min.", "r²SCAN+SOC single point with band energies (12 atoms, 32 k-points, bands at 4 k-points): 18 s on 4 vCPUs (AMD EPYC).", "Gaussian-process model of a hybrid's correction to the bands, 3 runs: 1 to 2 s each on 4 vCPUs (AMD EPYC), summing to 4 s.", "HSE06+SOC single point with band energies, 5 runs (12 atoms, 3×3×3 k-mesh, bands at 6 k-points, light settings): 83 s to 1.9 min each on 32 vCPUs (AMD EPYC), summing to 7.8 min.", "BoltzTraP2, band interpolation and Boltzmann transport (12 atoms, 12 bands, 208 irreducible k-points): 4 s on 4 vCPUs (AMD EPYC).", "BoltzTraP2, band interpolation and search for valleys (12 atoms, 12 bands, 208 irreducible k-points): 2 s on 4 vCPUs (AMD EPYC).", "Together these used 4.7 vCPU-hours."]}}